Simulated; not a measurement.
{"formula": "Ba2YBiO6", "space_group": "R-3", "property": "band gap", "method": {"name": "HSE06, without phonons or spin–orbit coupling, but for the values that name the coupling", "program": "dft", "known_error": "In our tests on 150 semiconductors to which it gave 1 to 4 eV, HSE06 missed the measured gap by 0.3 eV on average, and was up to about 1 eV too narrow in ionic ones."}, "notes": ["The change that spin–orbit coupling makes to the gap is from HSE06 made self-consistent with it.", "In our tests on 16 gaps under 4 eV, HSE06 with the coupling was 0.2 eV narrower than measured on average, and it can be 1 eV narrower in an ionic crystal.", "Coordinates of k are in the reciprocal axes of the conventional cell."], "values": {"band_gap_eV": 3.8, "gap_type": "direct", "valence_top_at": "zone-boundary point k = (0, 0.5, 1)", "conduction_bottom_at": "zone-boundary point k = (0, 0.5, 1)", "least_direct_gap_eV": 3.8, "band_gap_with_spin_orbit_eV": 3.85, "least_direct_gap_with_spin_orbit_eV": 3.85}, "structure": {"cell": {"a": 6.09, "c": 14.818}, "sites": [["Ba", "6c", 0, 0, 0.2505], ["Y", "3a", 0, 0, 0], ["Bi", "3b", 0, 0, 0.5], ["O", "18f", 0.011, 0.4622, 0.2479]], "relaxed_in": "r²SCAN", "starting_structure": "a calculated one from the Alexandria database"}, "ground_state": {"method": "r²SCAN", "program": "dft", "energy_above_hull_meV_per_atom": 0, "band_gap_eV": 2.75, "band_gap_with_spin_orbit_eV": 2.79, "magnetic_order": "none"}, "run_times": {"this_property": ["HSE06 single point with band energies, 2 runs (10 atoms, bands at 1 k-point): 9 s (3×3×3 k-mesh) and 19 s (4×4×4 k-mesh) on 16 vCPUs (AMD EPYC).", "HSE06+SOC single point with band energies (10 atoms, 3×3×3 k-mesh, bands at 1 k-point): 54 s on 16 vCPUs (AMD EPYC).", "Together these used 22 vCPU-minutes."]}}